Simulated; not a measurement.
{"formula": "LiInTe2", "space_group": "I-42d", "property": "relaxed structure and ground state", "method": {"name": "PBE+D3", "program": "dft", "in_general": "The crystal is relaxed with density functional theory in a plane-wave PAW code, using PBE+D3, with spin. That is PBE, a GGA functional, with the D3(BJ) correction for dispersion forces. DFT starts from a learned potential's guess (PET-MAD or PET-OMat) where that lies near the starting structure, and from the starting structure too where the guess goes far. A few collinear magnetic orders are tried wherever a moment survives, and the relaxation keeps the starting symmetry unless such an order lowers it. All this is at 0 K, for perfectly ordered crystals, without zero-point energy, spin–orbit coupling or a Hubbard U.", "caveats": ["Spin–orbit coupling, which is left out, may narrow this gap. In our tests on 257 tellurides, pooled over methods from PBE and r²SCAN to hybrids and G₀W₀, it took 0.2 eV off the gap in the median, and up to 0.6."]}, "values": {"volume_Å3_per_atom": 31.98, "density_g_per_cm3": 4.89, "formation_energy_eV_per_atom": -0.576, "band_gap_eV": 1.53, "least_direct_gap_eV": 1.53, "magnetic_order": "none"}, "structure": {"cell": {"a": 6.364, "c": 12.636}, "sites": [["Li", "4a", 0, 0, 0], ["In", "4b", 0, 0, 0.5], ["Te", "8d", 0.2345, 0.25, 0.125]], "relaxed_in": "PBE+D3", "starting_structure": "a calculated one from the Materials Project", "before_relaxation": {"space_group": "I-42d", "cell": {"a": 6.487, "c": 12.648}, "sites": [["Li", "4a", 0, 0, 0], ["In", "4b", 0, 0, 0.5], ["Te", "8d", 0.2435, 0.25, 0.125]]}}, "notes_on_the_results": {"notes": ["Relaxed LiInTe₂: space group I-42d, 8 atoms in the primitive cell, 31.98 Å³ per atom, 4.89 g/cm³", "Neighbours: Li has 4 Te at 2.69 Å [LiTe₄ tetrahedron]. In has 4 Te at 2.81 Å [InTe₄ tetrahedron]. Te has 2 Li at 2.69 Å and 2 In at 2.81 Å.", "Formation energy: −0.576 eV per atom, from bcc Li (space group Im-3m), fcc In (space group Fm-3m, not its usual form) and trigonal Te (space group P3_121).", "Magnetism: no moments survive from a start with parallel spins.", "Band gap (PBE+D3): 1.53 eV, direct, at Γ. Spin–orbit coupling, which is left out, may narrow this gap. In our tests on 257 tellurides, pooled over methods from PBE and r²SCAN to hybrids and G₀W₀, it took 0.2 eV off the gap in the median, and up to 0.6."]}, "run_times": {"this_calculation": ["PBE+D3 single point, 2 runs (8 atoms): 6 s (32 k-points, spin-polarised) and 7 s (147 k-points) on 4 vCPUs (AMD EPYC).", "PBE+D3 relaxation (8 atoms, 32 k-points, 6 steps): 7 s on 4 vCPUs (AMD EPYC).", "PBE+D3 single point with band energies, 2 runs (8 atoms, 36 k-points): 4 s (bands at 3 k-points) and 13 s (bands at 39 k-points) on 4 vCPUs (AMD EPYC).", "s-dftd3, D3 dispersion energies at several volumes (8 atoms): 1 s on 4 vCPUs (Intel Xeon).", "Together these used 2.5 vCPU-minutes."]}}